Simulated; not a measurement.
{"defect": "one of the stack's own Si–Si bonds", "passivant": "Cl", "place": "1.0 Å into the Si from interface 1, Si(001) under Si₄O₅N₂", "stack": "Si₄O₅N₂ on Si(001)", "series": ["the passivants of one bond (at Si109–Si110, one of the stack's own Si–Si bonds) in a stack of Si₄O₅N₂ on Si(001), by the passivant"], "model": "The clean cell has 236 atoms and is 11.5 × 11.5 Å in the plane. It repeats 18 Å of Si and 11 Å of amorphous Si₄O₅N₂, with no vacuum. In the plane the Si has r²SCAN's lattice constant (a = 5.444 Å). The film is one small, fully bonded network of about 2.4 g/cm³, which stands in for the glass. The channel's atoms with one, two and three bonds to O or N number 4, 4 and 1 at interface 1, and 4, 5 and 3 at interface 2. The cell is one of 48 networks that were annealed by switching bonds under a model of springs, with six H atoms on chosen sorts of site. The learned potential PET-MAD relaxed the lowest, and r²SCAN chose among eight for a low energy, a clean gap, a small field in the channel and a usual density. The cell was aged until 47 anneals and pushes with PET-MAD proposed nothing that r²SCAN put 0.01 eV lower. r²SCAN then relaxed its atoms and its period. A real interface has many local structures, and this is only one.", "method": "Plane-wave PAW DFT in our DFT code, with waves that fade out about a cutoff of 510 eV and end at 561, the one k-point (¼, ¼, ¼) and 0.01 eV of Gaussian smearing. The meta-GGA r²SCAN and the screened hybrid HSE06 each relaxed all the atoms, at a fixed lattice. The learned potential PET-MAD, which knows no charge, relaxed 44 starts of the bare defect and 48 with the passivant, and proposed their forms. Rough neutral single points, and then the relaxed states' orbitals, suggested which charges could be stable with the Fermi level between about -1.6 and 2.7 eV on HSE06's scale below. No charge past ±4 was tried, nor past ±2 in a cell that differs from the clean one only by an O atom or an added H. r²SCAN relaxed the likeliest forms, and any that were built by rule, with the charge +2, +1 or 0 when bare and +1, 0 or −1 with the passivant. In each charge that the bare defect or the passivated one held, it also relaxed any new form among the lowest two that another learned potential found from those forms and 32 or more distortions. For the bare and the passivated defect that search had two rounds, whose starts and forms are counted together, repeats included. The second had more and other distortions, and handed up to twice as many forms to r²SCAN. HSE06 relaxed the lowest of them, and further starts. Each charge's lowest state was then solved again with a free spin and a search for lower electronic states. A charge counts only if it stays at the defect, and its periodic images are removed by this study's own solution of Komsa and Pasquarello's model for layered dielectrics. The single points are only of the charges that HSE06 holds. So small a cell can't show a shallow level. A layer's band edges are calculated apart, in the same functional on a k-mesh, and lined up by the potential at its inner atoms. They are the bulk material's, and lack a thin layer's confinement, though a monolayer's are those of the lone sheet. A crystal's have r²SCAN's shift from spin–orbit coupling, which nothing else has, and a glass's lie in the tails of its bands. No energy has vibrations or temperature.", "known_errors": "Against 10 measured activation energies of H₂'s reaction with dangling bonds and of the H's loss, with zero-point terms, HSE06 was 0.35 eV off on average (16% of their size). That missed our marks, but beat predicting no change between like cases. The others' mean misses were: HISS 0.36 eV (17%), r²SCAN 0.39 eV (18%). At the Si and Ge of a channel, its barriers counted from H₂ in the gas were on average 0.33 eV too low (21%), and its energies to free an H atom 0.48 eV too high (18%). Some of the measured barriers count from H₂ dissolved in the oxide, which could move that first error by 0.1 eV (6%) either way. Those are all in Si, SiGe, SiC or SiO₂, and no other material's, passivant's or step's energy was checked. r²SCAN's anharmonic X–H stretches were on average 2.6% from 12 measured ones, some of them on free surfaces. That failed our check, as it did no better between like cases than predicting no change. Against 10 measured levels of dangling bonds at Si and SiC under SiO₂, HSE06 was 0.58 eV off on average (28% of the gap). That failed our check, as it did no better between like cases than predicting no change. On Si its +1/0 levels were on average 0.31 eV too low (28%), and its 0/−1 levels 0.13 eV too high (12%). On SiC those of a C adatom over a second-layer C, which may not be the measured centre, were 2.01 eV too high (62%). Against 46 measured levels of main-group defects in bulk crystals, placed in the middle of such stacks' channels, HSE06 gave a value for 43, and was 0.13 eV off on average (7% of the gap). That missed our marks, but beat predicting no change between like cases. Against 24 measured levels of transition metals placed likewise, HSE06 was 0.18 eV off on average (13% of the gap). That passed our check. Against 9 measured levels in insulators, which are less surely assigned, HSE06 gave a value for 7, and was 0.54 eV off on average (8% of the insulator's calculated gap), mostly too low. That missed our marks, but beat predicting no change between like cases. Against 36 measured valence offsets at insulators, HSE06 was 0.73 eV off on average (36% of their size), mostly too low. That missed our marks, but beat predicting no change between like cases. HSE06's isotropic hyperfine couplings were a median of 22% from 9 measured ones. That missed our marks, but beat predicting no change between like cases. A 4×4 k-mesh moved r²SCAN's formation energies of seven defects by up to 0.03 eV (about 1%) in a stack on Si that is 12 Å wide, and a Si vacancy's by 0.18 eV (about 5%) in one of 11 Å. The search for forms had one round unless the method says two, and it can miss a lower one, above all in a glass. After one round, a harder search put some charge over 0.1 eV lower in r²SCAN in 18 of 70 random defects, by 0.55 eV on average (19% of those formation energies) and up to 1.3. After two, a third round did so in 8 of 50 others, by 0.47 eV on average (23% of those formation energies) and up to 1.0. A state with fewer than two unpaired electrons had our DFT code's light search for lower electronic states, and its standard one lowered none of 180 such states. In 139 defects, VASP's r²SCAN levels on the same structures differed by 0.02 eV on average (0.8% of the first layer's HSE06 gap). In 73 cases drawn at random, a wider search from another seed found a passivated form over 0.1 eV lower in r²SCAN for 21, by up to 3.44 eV (74% of its binding energy). In 69 cases, VASP's r²SCAN binding energy on the same structures differed by 0.03 eV on average (0.5%).", "notes": ["In HSE06's charge −1 the passivant is beyond a covalent bond's length from every atom of the stack.", "In HSE06's charge 0 the named bond is still whole, and another has broken.", "Bare: At a level outside the gap of Si, one of the two charges would in time give its carrier to those bands. It stays at the defect here, since this thin cell's gap is wider or its own atoms hold it.", "With the passivant: In HSE06's charge 0 the defect's rebonding has left Si100 short of a bond, about 4 Å away and 2.3 Å into the Si from interface 1, Si(001) under Si₄O₅N₂. In charge 0 an unpaired electron is centred there. A carrier on such an atom counts as staying at the defect, but the place given and the model of the images don't follow it there. "], "conventions": "Edges, levels and orbitals count from each functional's own valence edge of Si, where that layer comes nearest to the bare defect. A built-in field makes that edge vary with depth, which moves any energy that changes the charge. A binding energy is what it takes to remove the passivant, and a reaction energy is negative where passivation gives energy off. An energy at an edge or at mid-gap has the Fermi level there in Si, and each defect in its lowest held charge. Atoms keep their numbers in the clean stack, added ones follow those, and z runs across the layers. Each near atom is at its periodic image nearest the defect, so a bond may cross the cell's edge. An IAO charge is an atom's charge in our DFT code's intrinsic atomic orbitals.", "band_edges_eV": {"HSE06": {"Si": {"valence": 0.0, "conduction": 1.13}, "amorphous Si₄O₅N₂": {"valence": -2.5, "conduction": 3.51}}, "HISS": {"Si": {"valence": 0.0, "conduction": 1.41}, "amorphous Si₄O₅N₂": {"valence": -2.82, "conduction": 4.04}}, "TASK": {"Si": {"valence": 0.0, "conduction": 1.0}, "amorphous Si₄O₅N₂": {"valence": -2.38, "conduction": 4.25}}, "r²SCAN": {"Si": {"valence": 0.0, "conduction": 0.76}, "amorphous Si₄O₅N₂": {"valence": -2.1, "conduction": 2.94}}, "G₀W₀ from HSE06, in the bulk crystal, on HSE06's scale, with no like correction to the defect's levels": {"known_error": "G₀W₀'s edges aren't shown to be better than the hybrids'. It has no vertex terms or vibrations, its gap of Si is 1.41 eV, or 26% over the 1.12 measured at room temperature, and a start from r²SCAN made seven crystals' gaps 6 to 15% narrower.", "Si": {"valence": -0.55, "conduction": 0.86}}}, "binding_energy_eV": {"against a free Cl atom": {"with both in charge 0": {"HSE06": 1.41, "HISS": 1.42, "r²SCAN": 1.72}, "at the valence edge": {"HSE06": 2.4, "HISS": 2.63, "r²SCAN": 2.38}, "at mid-gap": {"HSE06": 1.84, "HISS": 1.93, "r²SCAN": 2.11}, "at the conduction edge": {"HSE06": 2.32, "HISS": 2.35, "r²SCAN": 2.49}}}, "reaction_energy_at_mid-gap_eV": {"exchanging atoms with Cl₂ molecules": {"HSE06": -0.54, "HISS": -0.72, "r²SCAN": -0.82}, "from HCl, giving off 1/2 H₂": {"HSE06": 0.44, "HISS": 0.3, "r²SCAN": 0.15}}, "effect on the gap of Si": {"bare, it is neutral across the gap; with the passivant, it has a deep level in the gap": ["HSE06", "HISS", "TASK", "r²SCAN"]}, "lowest_held_charges_as_the_Fermi_level_rises_through_that_gap": {"bare": {"HSE06": ["0"], "HISS": ["0"], "TASK": ["0"], "r²SCAN": ["0"]}, "passivated": {"HSE06": ["+1", "−1"], "HISS": ["+1", "−1"], "TASK": ["+1", "−1"], "r²SCAN": ["+1", "−1"]}}, "charge_transition_levels_eV": {"bare": {"+2/0": {"HSE06": -0.66, "HISS": -0.54, "TASK": -1.04, "r²SCAN": -0.81}}, "passivated": {"+1/0, which are never the lowest together in HSE06": {"HSE06": 1.0, "HISS": 1.22, "TASK": 0.4, "r²SCAN": 0.65}, "+1/−1": {"HSE06": 0.61, "HISS": 0.84, "TASK": 0.18, "r²SCAN": 0.32}, "0/−1, which are never the lowest together in HSE06": {"HSE06": 0.22, "HISS": 0.47, "TASK": -0.04, "r²SCAN": -0.01}}}, "agreement_of_the_functionals": {"spread_of_the_binding_energy_at_mid-gap": "0.27 eV, or 15% of HSE06's binding energy", "all_give_the_reaction_with_the_elements_one_sign": true}, "bare_at_mid-gap_in_HSE06": [{"charge": "0", "net_spin_moment_mu_B": 0, "atoms": [{"atom": "Si109", "bonds_angstrom": {"O222": 1.649, "Si105": 2.386, "Si100": 2.439, "Si110": 2.507}, "bond_angles_degrees": [102.0, 105.7, 106.0, 107.1, 116.7, 117.7], "iao_charge": 0.55, "iao_charge_in_the_clean_stack": 0.55}, {"atom": "Si110", "bonds_angstrom": {"O224": 1.648, "Si101": 2.339, "Si102": 2.379, "Si109": 2.507}, "bond_angles_degrees": [102.0, 104.2, 105.6, 110.6, 111.3, 122.6], "iao_charge": 0.55, "iao_charge_in_the_clean_stack": 0.55}], "distances_across_the_defect_angstrom": {"Si109–Si110": 2.51}, "largest_move_of_a_host_atom_angstrom": {"within 5 Å": 0.0, "beyond": 0.01}, "included_correction_for_periodic_images_eV": 0.0}], "passivated_in_HSE06": [{"charge": "+1", "net_spin_moment_mu_B": 0, "atoms": [{"atom": "Cl237", "bonds_angstrom": {"Si110": 2.113, "Si109": 2.465}, "bond_angles_degrees": [126.2], "iao_charge": -0.18}, {"atom": "Si109", "bonds_angstrom": {"O222": 1.618, "H119": 1.767, "Si105": 2.351, "Si100": 2.4, "Cl237": 2.465}, "iao_charge": 0.77, "iao_charge_in_the_clean_stack": 0.55}, {"atom": "Si110", "bonds_angstrom": {"O224": 1.628, "Cl237": 2.113, "Si101": 2.313, "Si102": 2.336}, "bond_angles_degrees": [94.1, 98.7, 106.1, 112.8, 119.9, 122.2], "iao_charge": 0.8, "iao_charge_in_the_clean_stack": 0.55}], "distances_across_the_defect_angstrom": {"Si109–Si110": 4.08}, "new_bonds_angstrom": {"Si109–H119": 1.77, "Si109–Cl237": 2.46, "Si110–Cl237": 2.11}, "broken_bonds_angstrom": {"Si109–Si110": 4.08}, "largest_move_of_a_host_atom_angstrom": {"within 5 Å": 0.94, "beyond": 0.13}, "included_correction_for_periodic_images_eV": 0.07, "near_atoms_angstrom": {"Cl237": [-0.49, -0.06, -0.01], "Si110": [-0.9, 1.75, -1.03], "Si109": [-0.85, -2.34, -0.88], "O222": [-0.5, -2.56, 0.69], "O224": [-1.28, 2.68, 0.25], "Si102": [1.21, 1.83, -2.05], "Si105": [1.1, -2.06, -2.17], "O206": [-1.35, 1.37, 2.63], "Si169": [-0.86, 2.74, 1.83], "Si111": [3.17, 1.04, -0.87], "Si114": [3.02, -1.33, -1.03], "O223": [0.77, 2.92, 1.77], "O231": [-3.12, -0.4, 1.62], "O191": [-1.27, -1.44, 3.01], "Si180": [-0.69, -2.83, 2.28], "O205": [3.42, -1.82, 0.51], "O197": [3.66, 1.21, 0.68], "Si101": [-2.8, 1.63, -2.33], "Si100": [-2.95, -2.24, -2.03], "H119": [-0.95, -4.09, -1.04], "N132": [0.86, -3.29, 2.85], "H150": [3.49, 1.08, 3.11]}}, {"charge": "0", "net_spin_moment_mu_B": 1, "atoms": [{"atom": "Cl237", "bonds_angstrom": {"Si109": 2.123}, "iao_charge": -0.29}, {"atom": "Si109", "bonds_angstrom": {"O222": 1.636, "Cl237": 2.123, "Si105": 2.384, "Si110": 2.423}, "bond_angles_degrees": [88.8, 97.8, 107.2, 108.5, 112.2, 134.4], "iao_charge": 0.75, "iao_charge_in_the_clean_stack": 0.55}, {"atom": "Si110", "bonds_angstrom": {"O224": 1.644, "Si101": 2.333, "Si102": 2.39, "Si109": 2.423}, "bond_angles_degrees": [93.8, 102.6, 111.7, 113.1, 115.0, 121.0], "iao_charge": 0.56, "iao_charge_in_the_clean_stack": 0.55}, {"atom": "Si100", "bonds_angstrom": {"Si93": 2.32, "Si115": 2.364, "Si92": 2.387}, "bond_angles_degrees": [103.5, 107.4, 114.4], "iao_charge": -0.08, "iao_charge_in_the_clean_stack": -0.09}], "distances_across_the_defect_angstrom": {"Si109–Si110": 2.42}, "new_bonds_angstrom": {"Si109–Cl237": 2.12}, "broken_bonds_angstrom": {"Si100–Si109": 3.55}, "largest_move_of_a_host_atom_angstrom": {"within 5 Å": 0.93, "beyond": 0.11}, "hirshfeld_spins": {"Si100": 0.48}, "hyperfine_couplings_MHz": [{"atom": "Si100", "isotope": "Si-29", "isotropic": -215.6, "principal_values": [-339.7, -154.1, -153.1]}, {"atom": "Si106", "isotope": "Si-29", "isotropic": -17.6, "principal_values": [-34.2, -9.4, -9.1]}, {"atom": "Si115", "isotope": "Si-29", "isotropic": 18.1, "principal_values": [6.7, 22.8, 24.8]}, {"atom": "Si109", "isotope": "Si-29", "isotropic": -21.4, "principal_values": [-24.0, -21.3, -19.0]}], "localised_orbitals": [{"eV": 1.06, "spin": "down", "filling": 0.0, "share_on_the_near_atoms": 0.69, "largest_shares": {"Si100": 0.37}}], "included_correction_for_periodic_images_eV": 0.0}, {"charge": "−1", "net_spin_moment_mu_B": 0, "atoms": [{"atom": "Cl237", "bonds_angstrom": {}, "iao_charge": -0.54}, {"atom": "Si109", "bonds_angstrom": {"O222": 1.645, "Si105": 2.392, "Si100": 2.437, "Si110": 2.466}, "bond_angles_degrees": [102.0, 106.5, 107.9, 108.4, 109.3, 121.6], "iao_charge": 0.58, "iao_charge_in_the_clean_stack": 0.55}, {"atom": "Si110", "bonds_angstrom": {"O224": 1.656, "Si101": 2.369, "Si102": 2.371, "Si109": 2.466}, "bond_angles_degrees": [97.8, 103.1, 106.8, 108.1, 112.3, 126.6], "iao_charge": 0.59, "iao_charge_in_the_clean_stack": 0.55}], "distances_across_the_defect_angstrom": {"Si109–Si110": 2.47}, "largest_move_of_a_host_atom_angstrom": {"within 5 Å": 0.26, "beyond": 0.12}, "included_correction_for_periodic_images_eV": 0.1}], "higher_forms_with_the_passivant": {"charge +1": {"HSE06": [{"eV_higher": 0.17, "net_spin_moment_mu_B": 0, "new_bonds_angstrom": {"Si100–H119": 1.62, "Si109–Si112": 2.4, "Si109–H119": 1.69, "Si110–Cl237": 2.06}, "broken_bonds_angstrom": {"Si100–Si109": 3.09, "Si109–Si110": 4.77, "Si112–H119": 3.39}}], "r²SCAN": [{"eV_higher": 0.16, "net_spin_moment_mu_B": 0, "new_bonds_angstrom": {"Si100–H119": 1.62, "Si109–Si112": 2.4, "Si109–H119": 1.69, "Si110–Cl237": 2.06}, "broken_bonds_angstrom": {"Si100–Si109": 3.11, "Si109–Si110": 4.78, "Si112–H119": 3.37}}, {"eV_higher": 0.23, "net_spin_moment_mu_B": 0, "new_bonds_angstrom": {"Si105–H119": 1.62, "Si109–Si112": 2.39, "Si109–H119": 1.63, "Si110–Cl237": 2.06}, "broken_bonds_angstrom": {"Si105–Si109": 3.14, "Si109–Si110": 4.81, "Si112–H119": 3.43}}, {"eV_higher": 0.73, "net_spin_moment_mu_B": 0, "new_bonds_angstrom": {"Si93–H119": 1.58, "Si100–H119": 1.57, "Si109–Si112": 2.42, "Si110–Cl237": 2.06}, "broken_bonds_angstrom": {"Si93–Si100": 3.0, "Si109–Si110": 4.69, "Si112–H119": 3.98}}, {"eV_higher": 0.86, "net_spin_moment_mu_B": 0, "new_bonds_angstrom": {"Si111–Cl237": 2.1}, "broken_bonds_angstrom": {"Si107–Si111": 3.4}}, {"eV_higher": 0.97, "net_spin_moment_mu_B": 0, "new_bonds_angstrom": {"Si110–Cl237": 2.14}, "broken_bonds_angstrom": {"Si101–Si110": 3.3}}]}, "charge 0": {"HSE06": [{"eV_higher": 0.09, "net_spin_moment_mu_B": 1, "new_bonds_angstrom": {"Si110–Cl237": 2.19}, "broken_bonds_angstrom": {"Si101–Si110": 2.89}}, {"eV_higher": 0.13, "net_spin_moment_mu_B": 1, "new_bonds_angstrom": {"Si109–H119": 1.53, "Si110–Cl237": 2.08}, "broken_bonds_angstrom": {"Si109–Si110": 4.33, "Si112–H119": 2.05}}], "r²SCAN": [{"eV_higher": 0.03, "net_spin_moment_mu_B": 1, "new_bonds_angstrom": {"Si111–Cl237": 2.15}, "broken_bonds_angstrom": {"Si107–Si111": 3.05}}, {"eV_higher": 0.07, "net_spin_moment_mu_B": 1, "new_bonds_angstrom": {"Si110–Cl237": 2.27}, "broken_bonds_angstrom": {"Si101–Si110": 2.68}}, {"eV_higher": 0.17, "net_spin_moment_mu_B": 1, "new_bonds_angstrom": {"Si109–H119": 1.54, "Si110–Cl237": 2.09}, "broken_bonds_angstrom": {"Si109–Si110": 4.32, "Si112–H119": 1.99}}]}, "charge −1": {"r²SCAN": [{"eV_higher": 0.24, "net_spin_moment_mu_B": 0, "new_bonds_angstrom": {"Si109–H119": 1.5, "Si110–Si112": 2.46, "Si111–Cl237": 2.43}, "broken_bonds_angstrom": {"Si109–Si110": 5.08, "Si112–H119": 2.52}}, {"eV_higher": 0.7, "net_spin_moment_mu_B": 0, "new_bonds_angstrom": {"Si109–H119": 1.53, "Si109–Cl237": 2.34, "Si110–Si112": 2.44}, "broken_bonds_angstrom": {"Si109–Si110": 5.08, "Si112–H119": 2.52}}, {"eV_higher": 1.08, "net_spin_moment_mu_B": 0, "new_bonds_angstrom": {"Si163–Cl237": 2.19}}]}}, "run_times": ["r²SCAN relaxation in our DFT code, 13 runs (236 atoms): 60 to 326 s each on 16 vCPUs (AMD EPYC, Intel Xeon).", "search of the defect's forms with the learned potential PET-MAD, 4 runs (236 to 237 atoms): 198 to 363 s each on 16 vCPUs (AMD EPYC, Intel Xeon).", "r²SCAN single point with a search for lower states in our DFT code, 3 runs (236 atoms): 93 to 426 s each on 16 vCPUs (AMD EPYC, Intel Xeon).", "r²SCAN rough single points on the proposed forms in our DFT code, 6 runs (236 to 237 atoms): 26 to 110 s each on 16 vCPUs (AMD EPYC, AMD EPYC 9755, Intel Xeon, Intel Xeon 6975P-C).", "relaxations with a learned potential, and not DFT, 10 runs (236 to 237 atoms): 3 to 17 s each on one shared H100.", "HSE06 relaxation in our DFT code (236 atoms): 245 s on 16 vCPUs (AMD EPYC).", "HSE06 single point with a search for lower states in our DFT code, 3 runs (236 atoms): 27 to 29 s each on one H200.", "HSE06 relaxation in our DFT code, 3 runs (236 atoms): 20 to 39 s each on one H200.", "HISS single point with a search for lower states in our DFT code, 3 runs (236 atoms): 41 to 48 s each on one H200.", "TASK single point with a search for lower states in our DFT code, 3 runs (236 atoms): 90 to 358 s each on 16 vCPUs (AMD EPYC, Intel Xeon).", "r²SCAN relaxation in our DFT code, 24 runs (237 atoms): 11 to 22 s each on one H100.", "r²SCAN single point with a search for lower states in our DFT code, 5 runs (237 atoms): 11 to 15 s each on one H100.", "HSE06 relaxation in our DFT code, 6 runs (237 atoms): 16 to 42 s each on one H100.", "HSE06 single point with a search for lower states in our DFT code, 3 runs (237 atoms): 33 to 43 s each on one H100.", "HISS single point with a search for lower states in our DFT code, 3 runs (237 atoms): 45 to 49 s each on one H100.", "TASK single point with a search for lower states in our DFT code, 3 runs (237 atoms): 11 to 14 s each on one H100."]}